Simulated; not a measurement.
{"material": "amorphous B₇₀N₃₀ at 2.633 g/cm³", "nominal_atomic_percent": {"B": 70.0, "N": 30.0}, "how_its_cells_were_made": "Learned potentials (NEPs) cooled 6 melts of about 100 atoms (starting temperature 4000 K) at 8.7 to 8.8 K/ps, at the stated density. Of several coolings of each, the amorphous one of lowest energy was annealed by the learned potential PET-MAD. The amorphous ones were 3 from NEP89. VASP, in r²SCAN+rVV10 without spin, then relaxed each glass's atoms at 0 K. Springs hindered gas molecules from forming while it was hot. The density is an input. So fast a quench leaves far more dangling bonds than a real film has, and the composition may really crystallise or unmix.", "cell": "Number 3 of 3. One cell's values scatter about the glass's.", "atoms_in_the_cell": {"B": 70, "N": 30}, "structure": {"method": "A learned potential's quench, last relaxed in r²SCAN+rVV10 by our DFT code.", "cubic_cell_side_angstrom": 9.054, "positions_angstrom": {"B": [[3.29, 8.96, 0.65], [3.44, 1.29, 1.82], [7.3, 1.38, 3.15], [7.77, 8.02, 2.52], [7.93, 4.31, 5.6], [4.98, 0.51, 8.84], [3.05, 5.98, 1.58], [1.85, 1.8, 2.28], [2.34, 8.3, 3.45], [4.51, 3.8, 2.65], [6.04, 5.07, 7.1], [6.71, 4.65, 2.51], [5.38, 6.85, 2.79], [2.2, 8.2, 8.02], [6.42, 5.43, 0.62], [0.04, 6.68, 4.27], [1.54, 4.21, 5.5], [1.57, 8.52, 0.6], [1.01, 8.18, 2.33], [7.49, 3.09, 0.08], [5.81, 1.59, 0.73], [8.35, 4.73, 2.72], [4.57, 3.48, 6.23], [2.37, 7.31, 4.78], [5.74, 0.13, 3.7], [0.69, 2.94, 7.92], [1.74, 3.45, 2.36], [2.55, 7.56, 1.84], [3.27, 7.48, 6.22], [1.41, 6.77, 8.44], [5.38, 2.4, 8.22], [0.68, 0.67, 1.54], [5.27, 3.29, 0.99], [3.07, 4.6, 2.64], [8.41, 5.22, 8.08], [1.83, 4.27, 3.91], [8.87, 5.95, 1.56], [2.91, 6.52, 7.57], [2.89, 5.49, 8.95], [4.44, 7.45, 4.97], [8.15, 0.7, 1.05], [5.85, 2.76, 4.37], [1.71, 5.43, 6.8], [0.46, 4.3, 1.28], [8.4, 2.29, 4.0], [1.45, 5.92, 0.85], [4.29, 6.39, 8.73], [3.39, 1.7, 4.91], [0.27, 3.51, 3.27], [4.52, 8.7, 6.28], [1.15, 0.58, 3.38], [4.91, 2.07, 2.11], [2.86, 0.94, 3.45], [4.33, 4.09, 8.77], [8.56, 7.15, 6.71], [2.29, 4.46, 1.09], [0.87, 1.53, 5.88], [7.54, 2.08, 6.51], [3.69, 8.74, 2.4], [1.64, 5.78, 4.85], [2.65, 0.01, 6.64], [2.65, 2.62, 7.4], [6.8, 8.86, 7.09], [2.05, 1.32, 0.6], [5.79, 8.67, 1.12], [4.75, 7.98, 8.86], [8.13, 9.02, 5.0], [7.62, 7.45, 9.02], [0.07, 4.96, 4.42], [5.3, 5.13, 4.59]], "N": [[5.15, 8.34, 2.48], [7.67, 7.86, 7.66], [1.71, 3.88, 6.93], [7.33, 8.39, 1.13], [5.14, 4.76, 5.99], [1.88, 2.25, 8.57], [0.43, 6.14, 7.42], [8.94, 7.15, 2.68], [0.26, 0.99, 4.61], [6.61, 3.99, 1.02], [6.07, 5.97, 1.97], [7.31, 1.73, 0.75], [7.24, 0.62, 6.05], [8.59, 7.58, 5.33], [0.0, 2.11, 6.85], [7.45, 5.01, 6.87], [7.32, 8.92, 3.58], [5.33, 8.85, 7.53], [2.43, 1.48, 6.15], [5.85, 1.64, 3.29], [4.96, 8.78, 4.9], [5.66, 4.08, 3.58], [4.55, 2.52, 5.19], [5.08, 6.45, 4.15], [8.85, 3.83, 8.88], [4.13, 3.08, 7.59], [6.71, 2.67, 7.74], [7.85, 6.06, 0.27], [5.39, 5.34, 8.46], [7.34, 2.96, 5.14]]}}, "density": {"method": "It's an input.", "g_per_cm3": 2.63}, "pressure": {"method": "The static pressure at that density, in r²SCAN+rVV10 by our DFT code.", "known_error": "It was within 1.5 GPa of VASP's in 19 films. It depends on the quench, and isn't a prediction of a deposited film's stress.", "gpa": -1.9}, "thermal_conductivity": {"method": "Calculated by the harmonic theory of Allen and Feldman, in r²SCAN+rVV10 without spin, by our plane-wave PAW DFT code. That relaxed the cell's atoms again at its volume, to 0.003 eV/Å, and found its force constants by perturbation theory, at 500 eV and the k-point (¼, ¼, ¼). They were interpolated to 4×4×4 wavevectors. The long-ranged forces of the Born charges are left out in this cell, where the filled and empty levels at that k-point, which may be a defect's, lie within 0.5 eV, and the levels there are smeared by 0.05 eV. A mode's diffusivity sums its couplings to the others by the heat flux, and we gave that sum's delta function a Gaussian's standard deviation of 2.3 meV, which is four spacings of the lower half of the modes. The modes have Bose–Einstein statistics, and the structure is frozen at every temperature. Anharmonicity, the long free paths of sound waves, any electrons' heat and a film's interfaces are left out.", "known_error": "It failed its check, and can read far too low. For 17 films of silicon nitride, silicon and carbon at room temperature, it gave a median 0.7 of the measured value, and 0.4 to 1.0 for eight in ten. It told them apart no better than one constant does. Hydrogenated silicon came out at a third of the measured value, and a bulk diamond-like carbon at under a tenth. Three carbon films read 0.8 to 1.5 at room temperature, and 0.4 to 0.9 at 100 K.", "cautions": ["Some of these results are doubtful; see the notes after them."], "at_300_k_w_per_m_k": 1.79, "along_x_y_and_z_at_300_k_w_per_m_k": [1.63, 1.68, 2.05], "by_temperature_w_per_m_k": {"100 K": 0.459, "150 K": 0.845, "200 K": 1.21, "250 K": 1.53, "300 K": 1.79, "400 K": 2.15, "500 K": 2.37, "600 K": 2.51}, "notes_on_the_results": {"cautions": ["In this cell, halving or doubling the Gaussian changes the value at 300 K by 10%.", "In this cell, halving or doubling the Gaussian changes the value at 100 K by 32%."]}}, "notes_on_the_results": {"remarks": ["3 of the 6 melts ended with crystallites or stacked layers, and are left out."]}, "run_times": ["r²SCAN+rVV10 relaxation, perturbation theory and Allen–Feldman sums in our DFT code (100 atoms): 294 s on 16 vCPUs (AMD EPYC)."]}